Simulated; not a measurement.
{"formula": "CuGaTe2", "space_group": "I-42d", "property": "the elastic constants, and the bulk, shear and Young's moduli", "method": {"name": "small strains, starting from the crystal as relaxed in RPBE", "program": "our DFT code", "run_in": "RPBE", "as_run": ["Our DFT code strained the relaxed crystal, in RPBE."], "in_general": "The cell is strained slightly along each independent direction, its atoms are relaxed, and the elastic constants are read from the stresses, in the ground state's own method and magnetic order. The moduli are Hill's means for a dense polycrystal at 0 K. They say how a perfect crystal gives at first, and nothing of when it yields or breaks. Our DFT code, VASP or ABINIT gives the forces and stresses, and our own scripts fit the constants to them. Outside our DFT code they also relax the atoms, and they correct VASP's stress for its cutoff."}, "notes": ["Our DFT code strained the relaxed crystal, in RPBE."], "structure": {"cell": {"a": 6.174, "c": 12.321}, "sites": [["Cu", "4a", 0, 0, 0], ["Ga", "4b", 0, 0, 0.5], ["Te", "8d", 0.2383, 0.25, 0.125]], "relaxed_in": "RPBE", "starting_structure": "a calculated one from the Materials Project"}, "values": {"bulk_modulus_in_GPa": 41, "shear_modulus_in_GPa": 23, "Young's_modulus_in_GPa": 59}, "notes_on_the_results": {"notes": ["Elastic constants in GPa (atoms relaxed under strains of about 1%, x along a and y in the plane of a and b): C₁₁ = 62.0, C₁₂ = 31.2, C₁₃ = 31.0, C₃₃ = 61.7, C₄₄ = 30.7, C₆₆ = 31.1.", "A polycrystal, by Hill's mean: bulk modulus 41.4 GPa, shear modulus 23.3 GPa, Young's modulus 58.9 GPa, Poisson's ratio 0.26."]}, "run_times": {"this_calculation": ["Our DFT code, RPBE relaxation in a fixed cell for the elastic constants, 4 runs (8 atoms, 11×11×11 k-mesh): from 89 s to 1.8 min (both of those: 5 steps) on 16 vCPUs (AMD EPYC), summing to 6.5 min."]}}